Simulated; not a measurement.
{"material": "amorphous SiO₂/largely crystalline HfO₂ with an oxide layer of 50% Ca and 50% Ce, at 10.9×10¹⁴ cations/cm²", "family": "thinner and thicker dipole layers between amorphous silica and largely crystalline hafnia", "design": {"dopant": "Ca", "codopant": "Ce", "share": 50, "cations": 12}, "added_cations_1e14_per_cm2": {"Ca": 5.44, "Ce": 5.44}, "method": "Learned potentials made this structure. NEP89 quenched the two films, and PET-MAD relaxed them, and then, with every mass set to 25 u, melted the middle of the stack at 5000 K, held it at 3200 K for 4.5 ps, cooled it to 1400 K in 9 ps and then to 100 K, and relaxed it. r²SCAN at 500 eV (PAW, Γ point, dipole correction) then relaxed it for up to 12 steps, towards 0.12 eV/Å. Atoms tagged 0 stayed where the potentials put them, and those tagged 2 moved as one body. The undoped stacks' and crystalline oxides' values were calculated beforehand in the DFT code, with the same PAW files. A threshold shift is the vacuum step of a blank, which is the same stack with a layer of HfO₂, less this stack's. The blank's layer has as many cations as this one. What HSE06 adds to the blank is taken from a blank with eight. No cell was tested for whether bonds still join the silica to the hafnia.", "check_against_measurements": "At this dose the method failed its check. With La, Al and Y, mean shifts from the blank were 0.37 V off, where predicting no shift gives 0.29, though the three came out in the measured order. From the stack with no layer, which wasn't the check's zero, they were 0.20 V off. The measured values were interpolated or scaled from other doses, and the other elements and quantities are unchecked at this one. No measured shift was compared for Ca. No measured shift was compared for Ce.", "limits": "There is no silicon channel, gate metal or fixed charge, and the layer was put at the interface by hand. The potentials have no explicit long-range electrostatics. PET-MAD's energies favour large dipoles more than r²SCAN's do, so it probably exaggerates differences between layers. The slab's free faces can set its gap. The melt's height is fixed by an assumed volume for each oxide, which the added thickness mostly repeats.", "note": "This is one small glass. Its step scatters from glass to glass by 0.6 to 1.2 V, depending on the layer, so only the mean of many is a prediction. A state's shares are as the DFT code divides it among the atoms, and another division would give other shares.", "zero_of_the_shifts": "The blank only adds HfO₂ to HfO₂, which should shift nothing, yet its vacuum step lies 0.41 ± 0.05 V from that of the stack with no layer, for an unknown cause. So the zero of these shifts is unsure by about that much, and those from the blank were mostly more negative than the measured ones.", "threshold_shift_of_all_cells_V": {"mean": -0.842, "standard_error": 0.06, "cells": 122, "mean_from_the_stack_with_no_layer": -0.416}, "r2SCAN": {"vacuum_step_hafnia_less_silica_eV": -1.753, "slab_gap_eV": 1.273, "highest_filled_state_shares": {"O": 0.92, "Si": 0.01, "Hf": 0.02, "Ce": 0.05, "Ca": 0.01}, "lowest_empty_state_shares": {"O": 0.04, "Si": 0.0, "Hf": 0.0, "Ce": 0.95, "Ca": 0.0}, "threshold_shift_V": -0.107, "largest_force_left_eV_per_angstrom": 1.124, "dopants": {"Ca": {"effective_coordination_number": 5.23, "oxygen_bond_angstrom": 2.362, "share_of_its_oxygens_on_Si": 0.55, "share_of_its_oxygens_on_Hf": 0.48}, "Ce": {"effective_coordination_number": 4.72, "oxygen_bond_angstrom": 2.238, "share_of_its_oxygens_on_Si": 0.38, "share_of_its_oxygens_on_Hf": 0.5}}, "Si_O_Si_bridges": 40, "oxygens_on_one_Si": 17, "O_O_bonds": 0}, "structure_from_the_learned_potentials": {"cell_angstrom": [10.5, 10.5, 30.0], "elements": "O Si O O O O Si O O O Si O O Si O O Si Si Si O O Si O O O Si Si O Si O O O Si O O Si Si O O Si O Si O Si O O O O Si Si O O Si O O Si O O Si O O O O O O O Si O O O Si O O O Hf O O O O O Hf O O Hf O O Hf O O O Hf O O O Hf O O O Hf O Hf O O O O O O O O O O O Hf O O Hf Hf Hf O O Hf O O Hf Hf Hf Hf Hf Hf Hf O O O Hf Hf Hf O O O O O O Hf O O O O Ce O O O Ca O O O Ce O O O O O O Ce Ca O O Ca Ca Ca Ce Ce Ca O Ce", "tags": "010010001011001101110100101100110100100110001000000100100001011101101111112212221112112212212112212111222112122222112122222121222111111121111212111111111111111111111111111111", "positions_angstrom": [[7.891, 5.193, 6.258], [9.338, 1.767, 10.299], [6.822, 0.282, 7.988], [1.609, 0.13, 7.939], [2.106, 1.317, 10.143], [0.536, 1.276, 5.817], [8.693, 3.921, 6.922], [8.406, 7.182, 7.96], [3.51, 9.945, 11.532], [0.491, 7.145, 7.852], [8.892, 4.589, 10.087], [7.821, 1.82, 9.8], [2.058, 3.404, 5.308], [9.74, 7.282, 8.898], [0.682, 5.452, 12.209], [6.642, 8.799, 10.043], [4.563, 2.6, 8.197], [2.678, 8.668, 10.949], [2.086, 5.841, 11.493], [6.324, 7.16, 13.364], [5.439, 8.671, 7.691], [10.15, 9.369, 11.12], [3.94, 5.146, 5.17], [1.858, 6.798, 5.579], [4.831, 3.39, 14.025], [4.308, 0.776, 5.868], [4.072, 7.711, 15.62], [1.201, 9.247, 10.734], [6.03, 9.64, 8.842], [7.02, 7.79, 5.785], [10.207, 2.305, 13.363], [1.629, 4.522, 14.647], [7.302, 1.797, 8.254], [9.532, 8.631, 9.772], [4.41, 7.724, 5.424], [0.564, 7.515, 6.256], [8.185, 3.431, 15.847], [9.622, 7.086, 5.628], [4.414, 2.258, 5.12], [3.801, 0.966, 10.564], [7.216, 10.48, 12.737], [1.221, 1.483, 8.741], [6.127, 2.892, 8.295], [3.434, 6.524, 5.906], [3.025, 4.588, 11.954], [3.928, 3.719, 7.242], [5.436, 10.142, 5.511], [4.317, 1.161, 7.46], [8.194, 6.815, 6.379], [3.628, 3.622, 5.653], [8.135, 2.38, 6.97], [3.346, 8.113, 9.568], [0.884, 2.815, 6.238], [3.536, 6.479, 7.515], [10.146, 1.474, 8.946], [1.424, 10.497, 6.317], [8.848, 4.271, 8.483], [2.868, 0.084, 5.58], [5.616, 8.594, 6.075], [9.74, 3.305, 10.774], [0.703, 9.109, 5.998], [7.122, 6.732, 16.875], [2.112, 5.865, 9.838], [4.901, 0.136, 9.647], [10.112, 3.799, 6.149], [4.111, 2.539, 9.734], [3.453, 6.522, 9.137], [1.507, 2.741, 7.754], [9.81, 8.916, 12.6], [9.698, 0.504, 11.24], [4.292, 1.919, 13.663], [4.748, 5.807, 9.77], [0.081, 3.653, 19.879], [4.602, 6.21, 19.095], [10.111, 0.737, 23.351], [8.363, 10.121, 23.064], [10.103, 1.295, 21.264], [6.611, 9.799, 24.876], [8.362, 7.397, 22.872], [8.359, 2.147, 22.865], [10.314, 4.964, 18.187], [3.034, 6.12, 21.206], [6.763, 4.12, 16.261], [4.86, 8.651, 24.453], [1.181, 8.916, 19.482], [4.702, 0.744, 19.002], [1.36, 8.653, 24.457], [1.359, 4.874, 23.067], [9.026, 8.815, 20.206], [4.86, 10.122, 23.062], [8.36, 3.398, 24.451], [1.445, 6.379, 19.044], [8.361, 4.872, 23.064], [3.044, 0.915, 21.172], [7.578, 10.016, 19.789], [3.112, 2.106, 24.82], [3.115, 7.357, 24.829], [10.218, 6.64, 16.961], [6.61, 5.986, 23.356], [7.362, 9.549, 17.852], [6.957, 5.961, 15.027], [1.719, 4.379, 17.571], [4.858, 4.874, 23.065], [6.607, 7.358, 24.824], [6.609, 2.106, 24.818], [10.091, 9.205, 17.231], [6.585, 6.077, 21.284], [4.856, 7.398, 22.869], [0.174, 0.171, 15.103], [4.858, 2.148, 22.864], [10.107, 2.105, 24.823], [1.36, 10.123, 23.064], [3.11, 0.737, 23.35], [1.357, 7.4, 22.874], [2.594, 7.352, 11.934], [8.326, 7.02, 20.691], [8.362, 8.65, 24.455], [4.886, 7.289, 20.725], [3.109, 9.799, 24.877], [1.357, 2.15, 22.867], [4.859, 3.398, 24.45], [10.112, 9.797, 24.88], [10.108, 7.355, 24.833], [1.501, 7.448, 20.788], [10.11, 5.988, 23.358], [1.321, 2.244, 20.681], [1.358, 3.4, 24.453], [6.612, 0.735, 23.349], [3.109, 5.988, 23.357], [1.181, 8.074, 17.61], [8.528, 4.516, 14.638], [6.335, 3.292, 20.032], [6.64, 0.859, 21.169], [8.496, 8.142, 16.564], [2.858, 10.269, 19.25], [4.894, 2.0, 20.57], [6.609, 4.546, 24.878], [6.469, 8.412, 20.282], [7.447, 4.764, 10.727], [10.214, 6.456, 21.274], [3.204, 3.339, 20.288], [10.11, 4.546, 24.88], [3.057, 4.908, 19.057], [3.108, 4.546, 24.88], [2.599, 7.306, 16.262], [4.933, 8.853, 16.469], [2.708, 1.892, 14.121], [6.122, 0.136, 16.465], [8.07, 1.808, 15.641], [4.26, 4.09, 17.618], [3.413, 8.652, 20.487], [10.154, 0.994, 17.41], [3.862, 8.524, 14.222], [8.598, 5.649, 19.224], [9.616, 6.074, 9.992], [9.099, 0.282, 13.883], [8.574, 7.194, 14.822], [4.334, 1.746, 11.997], [8.433, 1.291, 19.05], [4.944, 0.647, 14.482], [9.33, 3.619, 17.055], [1.43, 1.196, 19.025], [3.356, 4.346, 15.748], [10.341, 5.986, 14.33], [2.416, 9.75, 17.343], [4.81, 6.242, 15.449], [6.74, 6.676, 9.74], [6.402, 5.027, 18.303], [2.477, 10.263, 15.039], [8.409, 2.696, 20.574], [1.295, 3.236, 12.786], [5.128, 4.027, 11.263], [7.535, 9.559, 15.298], [5.786, 9.09, 12.963]]}, "structure_after_r2SCAN": {"cell_angstrom": [10.5, 10.5, 30.0], "elements": "O Si O O O O Si O O O Si O O Si O O Si Si Si O O Si O O O Si Si O Si O O O Si O O Si Si O O Si O Si O Si O O O O Si Si O O Si O O Si O O Si O O O O O O O Si O O O Si O O O Hf O O O O O Hf O O Hf O O Hf O O O Hf O O O Hf O O O Hf O Hf O O O O O O O O O O O Hf O O Hf Hf Hf O O Hf O O Hf Hf Hf Hf Hf Hf Hf O O O Hf Hf Hf O O O O O O Hf O O O O Ce O O O Ca O O O Ce O O O O O O Ce Ca O O Ca Ca Ca Ce Ce Ca O Ce", "tags": "010010001011001101110100101100110100100110001000000100100001011101101111112212221112112212212112212111222112122222112122222121222111111121111212111111111111111111111111111111", "positions_angstrom": [[7.891, 5.193, 6.258], [9.398, 1.749, 10.245], [6.822, 0.282, 7.988], [1.609, 0.13, 7.939], [2.08, 1.305, 10.148], [0.536, 1.276, 5.817], [8.693, 3.921, 6.922], [8.406, 7.182, 7.96], [3.385, 9.953, 11.555], [0.491, 7.145, 7.852], [8.991, 4.555, 10.059], [7.861, 1.81, 9.798], [2.058, 3.404, 5.308], [9.74, 7.282, 8.898], [0.688, 5.287, 11.901], [6.656, 8.849, 10.074], [4.563, 2.6, 8.197], [2.714, 8.588, 10.927], [2.189, 5.715, 11.464], [6.368, 7.147, 12.584], [5.439, 8.671, 7.691], [10.31, 9.335, 11.002], [3.94, 5.146, 5.17], [1.858, 6.798, 5.579], [5.376, 3.7, 13.425], [4.308, 0.776, 5.868], [4.253, 7.927, 15.266], [1.283, 9.101, 10.411], [6.03, 9.64, 8.842], [7.02, 7.79, 5.785], [9.408, 2.496, 12.801], [1.221, 4.676, 14.415], [7.302, 1.797, 8.254], [9.478, 8.613, 9.791], [4.41, 7.724, 5.424], [0.564, 7.515, 6.256], [8.339, 3.577, 15.298], [9.622, 7.086, 5.628], [4.414, 2.258, 5.12], [3.744, 0.979, 10.534], [7.392, 10.709, 12.343], [1.221, 1.483, 8.741], [6.127, 2.892, 8.295], [3.434, 6.524, 5.906], [3.098, 4.626, 12.222], [3.928, 3.719, 7.242], [5.436, 10.142, 5.511], [4.317, 1.161, 7.46], [8.194, 6.815, 6.379], [3.628, 3.622, 5.653], [8.135, 2.38, 6.97], [3.6, 8.012, 9.701], [0.884, 2.815, 6.238], [3.536, 6.479, 7.515], [10.136, 1.39, 8.866], [1.424, 10.497, 6.317], [8.848, 4.271, 8.483], [2.868, 0.084, 5.58], [5.616, 8.594, 6.075], [9.952, 3.285, 10.541], [0.703, 9.109, 5.998], [7.235, 6.837, 16.254], [2.424, 5.709, 9.844], [4.887, 0.1, 9.704], [10.112, 3.799, 6.149], [4.071, 2.536, 9.71], [3.701, 6.461, 9.121], [1.507, 2.741, 7.754], [10.144, 8.875, 12.52], [9.88, 0.459, 11.146], [4.56, 2.328, 13.446], [5.052, 5.78, 9.645], [0.2, 3.876, 19.164], [4.71, 6.519, 18.312], [10.234, 0.977, 22.483], [8.486, 10.361, 22.196], [10.236, 1.434, 20.399], [6.734, 10.039, 24.008], [8.485, 7.638, 22.004], [8.482, 2.388, 21.997], [10.444, 5.225, 17.474], [3.128, 6.419, 20.347], [6.915, 4.197, 15.735], [4.983, 8.892, 23.585], [1.267, 9.23, 18.537], [4.809, 1.008, 18.109], [1.483, 8.894, 23.589], [1.483, 5.115, 22.199], [9.327, 8.885, 19.35], [4.983, 10.362, 22.193], [8.483, 3.639, 23.583], [1.523, 6.679, 18.232], [8.484, 5.113, 22.196], [3.177, 1.116, 20.3], [7.966, 10.248, 19.149], [3.235, 2.346, 23.952], [3.238, 7.598, 23.961], [10.189, 6.939, 16.315], [6.734, 6.226, 22.487], [7.659, 9.735, 17.26], [6.99, 6.002, 14.411], [1.823, 4.58, 16.974], [4.981, 5.114, 22.197], [6.73, 7.598, 23.956], [6.733, 2.347, 23.95], [10.215, 9.537, 15.802], [6.664, 6.314, 20.415], [4.98, 7.639, 22.001], [0.687, 1.257, 14.213], [4.981, 2.388, 21.996], [10.23, 2.345, 23.955], [1.483, 10.363, 22.196], [3.233, 0.977, 22.481], [1.48, 7.641, 22.006], [2.455, 7.303, 11.944], [8.461, 7.173, 19.879], [8.485, 8.891, 23.587], [5.042, 7.647, 19.875], [3.232, 10.04, 24.009], [1.48, 2.39, 21.999], [4.982, 3.639, 23.582], [10.235, 10.038, 24.012], [10.231, 7.596, 23.965], [1.589, 7.762, 19.919], [10.233, 6.229, 22.49], [1.455, 2.449, 19.857], [1.482, 3.641, 23.585], [6.735, 0.976, 22.481], [3.232, 6.229, 22.489], [1.21, 8.404, 16.705], [8.666, 4.702, 14.125], [6.433, 3.501, 19.235], [6.764, 1.087, 20.331], [8.494, 8.313, 15.855], [2.973, 10.51, 18.333], [5.011, 2.213, 19.76], [6.733, 4.787, 24.01], [6.714, 8.718, 19.585], [7.604, 4.648, 10.815], [10.354, 6.634, 20.433], [3.34, 3.584, 19.554], [10.233, 4.786, 24.012], [3.166, 5.21, 18.391], [3.231, 4.787, 24.012], [2.7, 7.414, 15.651], [4.98, 8.877, 16.402], [3.058, 2.592, 14.08], [6.103, 0.255, 16.077], [8.268, 1.924, 15.217], [4.308, 4.399, 16.895], [3.486, 8.926, 19.613], [10.405, 1.44, 16.568], [4.237, 8.851, 13.935], [8.678, 5.636, 18.562], [9.619, 6.088, 9.998], [9.215, 0.486, 13.56], [8.445, 7.38, 14.118], [4.339, 1.714, 11.924], [8.604, 1.544, 18.276], [5.059, 1.039, 14.319], [9.558, 3.76, 16.426], [1.602, 1.472, 18.161], [3.319, 4.731, 15.098], [10.375, 6.522, 13.634], [2.481, 10.025, 16.408], [4.942, 6.468, 14.916], [6.936, 6.723, 10.306], [6.44, 5.221, 17.648], [2.695, 10.611, 14.209], [8.549, 3.024, 19.708], [0.899, 3.209, 12.959], [5.248, 4.038, 11.134], [7.293, 9.645, 14.703], [6.011, 9.25, 12.45]]}, "run_times": ["melt and quench of 2 cells with the learned potential PET-MAD, 64 runs (174 atoms): 2,897 to 6,172 s each on 4 vCPUs (AMD EPYC, Intel Xeon).", "r²SCAN relaxation, 128 runs (174 atoms): 492 to 6,508 s each on 16 vCPUs (AMD EPYC, Intel Xeon).", "HSE06 single point, 3 runs (174 atoms): 1,021 to 1,399 s each on 16 vCPUs (Intel Xeon)."]}